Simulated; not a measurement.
{"formula": "SrAgGa4", "space_group": "Cmcm", "property": "optical response and colour of a metal", "method": {"name": "r²SCAN", "program": "dft", "known_error": "In our tests on 21 metals, its reflectance near 633 nm missed the measured one by 4 percentage points in the median, but by 19 to 28 in copper, TiN and AuAl₂, and in an earlier test by 38 in VN."}, "notes": ["The spectrum is that of independent particles, without local fields or spin–orbit coupling. The free electrons' damping isn't calculated, but taken as 0.1 eV. The transitions between bands are smeared by 0.1 eV, and their lifetimes, which would smooth peaks and dips, are left out.", "A reflectance is a flat surface's at normal incidence, and the colour is that of its mirror reflection in daylight. They and ε are means over polarisations. The film is free-standing and has that mean ε, and the sunlight is AM1.5G. The sphere is far smaller than the wavelength, and a value for a range is a mean over photon energy.", "The lowest plasmon is taken as the first energy at which ε₁ rises through zero with an ε₂ under 2, or under 5 if that zero is sharp. The strongest peak of energy loss can lie far higher. Over 8 eV ε₁ often grazes zero, so the plasmon can be many eV wide, and another zero could have counted. Its energy hasn't been tested against measurement."], "structure": {"cell": {"a": 4.442, "b": 16.097, "c": 6.908}, "sites": [["Sr", "4c", 0, 0.3766, 0.25], ["Ag", "4c", 0, 0.7258, 0.25], ["Ga", "4a", 0, 0, 0], ["Ga", "4c", 0, 0.5645, 0.25], ["Ga", "8f", 0, 0.1702, 0.0593]], "relaxed_in": "r²SCAN", "starting_structure": "a calculated one from the Alexandria database"}, "values": {"unscreened_plasma_energy_of_free_electrons_eV": 4.55, "least_unscreened_plasma_energy_over_polarisations_eV": 4.0, "polarisation_of_plasmon_and_onset": "along a", "lowest_plasmon_eV": 12.77, "interband_onset_eV": null, "reflectance_percent": {"450 nm": 70, "550 nm": 74, "633 nm": 73, "650 nm": 73}, "permittivity_at_633_nm": {"ε1": -19, "ε2": 26}, "interband_ε2": {"0.5 eV": 101, "0.75 eV": 98, "1 eV": 81, "1.25 eV": 54, "1.5 eV": 38, "2 eV": 25, "3 eV": 11, "5 eV": 3.9}, "plasmonic_quality_−ε1/ε2_at_633_nm": 0.72, "colour_CIELAB": {"L*": 89, "a*": -1, "b*": 3, "C*": 3}, "sunlight_absorbed_by_an_opaque_piece_percent": 26, "daylight_through_a_10_nm_film_percent": 17, "width_of_hyperbolic_range_eV": 0.0, "absorption_of_a_small_sphere_in_water_um2_per_um3": {"400 to 700 nm": 12, "700 to 1350 nm": 2.6}, "mean_interband_ε2_from_800_to_2500_nm": 74}, "ground_state": {"method": "r²SCAN", "program": "dft", "energy_above_hull_meV_per_atom": 147, "magnetic_order": "none"}, "notes_on_the_results": {"notes": ["The free electrons' plasma energy is 4.55 eV (5.4 along a, 4.1 along b and 4.0 along c). The plasmon is given for light polarised along a, where the crystal conducts best. With the transitions between bands, the lowest plasmon lies at 12.77 eV, where that polarisation's ε₁ rises through zero and ε₂, with the free electrons' part, is 0.38.", "Up to 8 eV, the mean ε₂ of the transitions between bands has a local peak of 104 at 0.6 eV. For light polarised along a, the ε₂ of the transitions between bands is already over 1 at 0.3 eV, the lowest energy that is looked at, so no onset is given. A clear window, in which it stays under 1 just above the plasmon, is looked for only where the plasmon lies under 5 eV.", "At 633 nm, depending on the polarisation, it reflects 76% along a, 75% along b and 68% along c, a contrast of 9 points by the unrounded values.", "The absorption of a small sphere of it in water has no strong, clear peak between 0.5 and 5 eV, but rises to 132 μm² per μm³ by 5 eV. The sphere's plasmon needs ε₁ near −3.5 and a small ε₂.", "From 0.41 eV to 0.80 eV, ε₁ is negative for one polarisation and positive for another. But to count as hyperbolic it has to be larger in size than ε₂ in both, and no such range is 0.05 eV wide. Within that stretch it comes nearest at 0.56 eV, where ε is −37 + 128i along a, 12 + 118i along b and 14 + 98i along c."]}, "run_times": {"this_property": ["r²SCAN single point with independent-particle optics (12 atoms, 320 k-points, 80-point k-mesh for the optics, 163 bands, k·p interpolation between the k-points): 3.4 min on 4 vCPUs (Intel Xeon)."]}}